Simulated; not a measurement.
{"formula": "BeGeN2", "space_group": "Pna2_1", "property": "Seebeck coefficient against doping and temperature", "of": {"carriers": "holes"}, "method": {"name": "Boltzmann equation at a constant relaxation time, on HSE06's bands with spin–orbit coupling, as our own script fitted them to its levels and r²SCAN's", "program": "The DFT code and BoltzTraP2 26.3.1"}, "notes": ["BoltzTraP2 interpolated the bands from 143 k-points that symmetry leaves distinct, and misses further points near the edges by about 1 meV.", "Each mass is that of one parabolic band with as many holes and the same conductivity or Seebeck coefficient.", "The values without an axis are for grains of all orientations side by side.", "While one sign of carrier conducts, the coefficient depends on how the relaxation time changes with energy, and not on its length. The second set of values has scattering in proportion to the density of states, which in doped crystals missed measurements by more, nearly always falling short, and sometimes had the wrong sign.", "Doping only moves the Fermi level in the static crystal's bands, which is crude at 10²¹ per cm³. Phonon drag and polarons are left out, and whether the crystal can be so doped or so heated isn't calculated.", "The remaining notes are on the crystal's structure and ground state.", "The gap in r²SCAN is typically 20 to 30% too narrow, by our tests."], "caution": "Some of these results are doubtful; see the notes after them.", "values": {"net_doping_per_cm3": [1e+18, 1e+19, 1e+20, 1e+21], "seebeck_coefficient_microvolt_per_K": {"300 K": [556, 362, 194, 77], "600 K": [689, 492, 300, 134], "900 K": [753, 555, 359, 176]}, "seebeck_coefficient_with_scattering_by_density_of_states_microvolt_per_K": {"300 K": [459, 265, 107, 52], "600 K": [595, 398, 216, 93], "900 K": [674, 476, 285, 128]}, "seebeck_coefficient_by_axis_microvolt_per_K": {"a": {"300 K": [596, 400, 218, 77], "600 K": [705, 507, 312, 135], "900 K": [760, 562, 364, 178]}, "b": {"300 K": [522, 328, 164, 72], "600 K": [662, 465, 278, 127], "900 K": [734, 536, 342, 167]}, "c": {"300 K": [591, 395, 220, 82], "600 K": [711, 513, 318, 141], "900 K": [767, 568, 371, 184]}}, "conductivity_over_relaxation_time_1e18_per_ohm_m_s": {"300 K": [0.023, 0.23, 2.1, 21], "600 K": [0.021, 0.21, 2.1, 21], "900 K": [0.021, 0.21, 2.1, 21]}, "conductivity_over_relaxation_time_by_axis_1e18_per_ohm_m_s": {"a": {"300 K": [0.016, 0.17, 1.8, 20], "600 K": [0.019, 0.19, 1.9, 20], "900 K": [0.02, 0.2, 2.0, 20]}, "b": {"300 K": [0.036, 0.35, 2.9, 21], "600 K": [0.026, 0.25, 2.4, 21], "900 K": [0.023, 0.23, 2.2, 21]}, "c": {"300 K": [0.016, 0.16, 1.7, 21], "600 K": [0.019, 0.19, 1.9, 21], "900 K": [0.02, 0.2, 2.0, 21]}}, "fermi_level_below_the_valence_band_top_eV": {"300 K": [-0.1, -0.04, 0.04, 0.17], "600 K": [-0.26, -0.14, -0.02, 0.16], "900 K": [-0.46, -0.28, -0.09, 0.13]}, "conductivity_mass_in_electron_masses": {"300 K": [1.2, 1.2, 1.3, 1.4], "600 K": [1.3, 1.3, 1.4, 1.4], "900 K": [1.4, 1.4, 1.4, 1.4]}, "seebeck_mass_in_electron_masses": {"300 K": [1.6, 1.7, 2.0, 2.7], "600 K": [2.3, 2.3, 2.4, 2.6], "900 K": [2.5, 2.5, 2.5, 2.6]}, "highest_power_factor_over_relaxation_time_1e10_W_per_m_K2_s": {"300 K": 13, "600 K": 38, "900 K": 65}, "doping_at_that_power_factor_per_cm3": {"300 K": 7e+20, "600 K": 1e+21, "900 K": 1e+21}, "seebeck_coefficient_at_that_power_factor_microvolt_per_K": {"300 K": 93, "600 K": 134, "900 K": 176}, "with_a_coefficient_of_at_least_100_microvolt_per_K": {"highest_power_factor_over_relaxation_time_1e10_W_per_m_K2_s": {"300 K": 13}, "doping_at_that_power_factor_per_cm3": {"300 K": 6e+20}, "seebeck_coefficient_at_that_power_factor_microvolt_per_K": {"300 K": 101}}, "gap_of_these_bands_eV": 5.03}, "structure": {"cell": {"a": 5.144, "b": 5.906, "c": 4.838}, "sites": [["Be", "4a", 0.0803, 0.1251, 0], ["Ge", "4a", 0.09, 0.6246, -0.0002], ["N", "4a", 0.0739, 0.1171, 0.366], ["N", "4a", 0.0892, 0.6326, 0.3856]], "relaxed_in": "r²SCAN", "starting_structure": "a calculated one from the Materials Project"}, "ground_state": {"method": "r²SCAN", "program": "dft", "energy_above_hull_meV_per_atom": 0, "magnetic_order": "none"}, "notes_on_the_results": {"notes": ["The bands are r²SCAN's, corrected by a fit to HSE06's own levels at 42 k-points. Near the edges the fit misses a point that is left out of it by about 1 meV, on average.", "The bands have a gap of 5.03 eV, against a gap of 4.14 eV in r²SCAN with spin–orbit coupling.", "Within 0.3 eV of their top, the valence bands have maxima at Γ (one valley), at Γ (one valley, 0.06 eV lower) and at Γ (one valley, 0.08 eV lower).", "The highest power factor is sought among the dopings of 10¹⁷ to 10²¹ per cm³ that give the coefficient the carriers' own sign, and leave the Fermi level within 0.5 eV of the gap. At 600 and 900 K it is still rising at one of those limits. At 300 K its coefficient is under 100 μV/K in size, so the carriers' own conduction of heat would leave a poor thermoelectric."], "on_the_method": {"known_error": "In our only tests with gaps over 1 eV in r²SCAN, on three oxides and TiCoSb, whose gaps reach 2.2 eV, it fell short of all 14 measured coefficients, typically by a third."}}, "run_times": {"this_property": ["r²SCAN+SOC single point with band energies, 4 runs (16 atoms, 72 k-points): from 12 s (bands at 12 k-points) to 26 s (bands at 73 k-points) on 16 vCPUs (AMD EPYC), summing to 77 s.", "Gaussian-process model of a hybrid's correction to the bands, 3 runs: 2 s each on 4 vCPUs (AMD EPYC), summing to 6 s.", "HSE06+SOC single point with band energies, 2 runs (16 atoms, 36 k-points, light settings): 2.0 min (bands at 12 k-points) and 3.1 min (bands at 18 k-points) on 16 vCPUs (AMD EPYC).", "BoltzTraP2, band interpolation and Boltzmann transport (16 atoms, 16 bands, 143 irreducible k-points): 6 s on 4 vCPUs (AMD EPYC).", "BoltzTraP2, band interpolation and search for valleys (16 atoms, 16 bands, 143 irreducible k-points): 3 s on 4 vCPUs (AMD EPYC).", "Together these used 1.7 vCPU-hours."]}}